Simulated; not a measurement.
{"formula": "SrSnO3", "space_group": "Pnma", "property": "dielectric response", "method": {"name": "r²SCAN perturbation theory, at 0 K", "program": "dft", "known_error": "In our tests against measurements, in r²SCAN, electronic permittivities of main-group and closed-shell compounds were typically 4% too high (65 crystals), and static ones under 20 were 4% off (85, mostly measured at room temperature)."}, "notes": ["The indices and the reflectance, at normal incidence, hold well below the gap and above the vibrations, and the polarisability is by Clausius and Mossotti's relation. A single permittivity is a mean over directions, and the single index and the reflectance follow from the mean electronic permittivity. The principal indices are listed lowest first, and the birefringence is their spread.", "Tensors have x along a and y in the plane of a and b, and a Born tensor is that of the atom at its site's listed position, with a row for each direction of the field. An element's sites are numbered in the structure's order.", "The listed frequencies are harmonic, at Γ and transverse, with each degenerate set given once. Stability away from Γ wasn't calculated.", "The values leave out spin–orbit coupling.", "The remaining notes are on the crystal's structure and ground state.", "The gap in r²SCAN is typically 20 to 30% too narrow, by our tests."], "structure": {"cell": {"a": 5.73, "b": 8.09, "c": 5.72}, "sites": [["Sr", "4c", 0.0272, 0.25, 0.4945], ["Sn", "4a", 0, 0, 0], ["O", "4c", 0.4863, 0.25, 0.5671], ["O", "8d", 0.217, 0.5353, 0.7166]], "relaxed_in": "r²SCAN", "starting_structure": "a measured one from the Crystallography Open Database"}, "values": {"static_permittivity": 15.9, "electronic_permittivity": 3.99, "ionic_permittivity": 11.9, "refractive_index": 2.0, "principal_refractive_indices": [1.993, 1.994, 2.002], "birefringence": 0.008, "reflectance_below_the_gap": 0.111, "electronic_polarisability_Å3_per_formula_unit": 7.89, "static_permittivity_tensor": [[16.9, 0, 0], [0, 16.2, 0], [0, 0, 14.6]], "electronic_permittivity_tensor": [[3.97, 0, 0], [0, 3.97, 0], [0, 0, 4.01]], "born_charges_e": [{"site": "Sr", "mean": 2.5, "tensor": [[2.47, 0, 0.13], [0, 2.47, 0], [0.12, 0, 2.55]]}, {"site": "Sn", "mean": 4.29, "tensor": [[4.29, -0.03, -0.18], [-0.07, 4.3, -0.26], [0.2, 0.33, 4.3]]}, {"site": "O1", "mean": -2.26, "tensor": [[-1.77, 0, -0.07], [0, -3.11, 0], [-0.03, 0, -1.91]]}, {"site": "O2", "mean": -2.26, "tensor": [[-2.5, 0.05, 0.65], [0.05, -1.83, 0], [0.63, -0.01, -2.47]]}], "infrared_active_frequencies_cm-1": [107, 116, 125, 146, 149, 157, 211, 223, 234, 242, 243, 260, 264, 264, 277, 325, 326, 336, 352, 380, 450, 624, 625, 634, 641], "permittivity_that_each_adds": [0.22, 0.62, 0.42, 1.24, 1.16, 0.8, 0.15, 0.04, 0.53, 1.03, 1.31, 0.06, 0.05, 0.14, 1.37, 0.59, 0.77, 0.53, 0.01, 0.0, 0.02, 0.0, 0.31, 0.28, 0.25], "other_optical_frequencies_cm-1": [98, 99, 117, 118, 131, 132, 135, 140, 152, 158, 165, 175, 228, 235, 263, 265, 281, 309, 322, 325, 373, 396, 403, 432, 499, 502, 504, 628, 635, 696, 730, 750], "highest_polar_longitudinal_frequency_cm-1": 729}, "measured": ["Measured: static permittivity 18 (perovskite, ceramic, 293 K, at 1 MHz).", "Measured: static permittivity 12 (ceramic)."], "ground_state": {"method": "r²SCAN", "program": "dft", "energy_above_hull_meV_per_atom": 0, "magnetic_order": "none"}, "notes_on_the_results": {"notes": ["Of the 11.9 that the ions add to the mean permittivity, 1.37 comes from the vibration at 277 cm⁻¹ (kinetic energy 64% O and 36% Sn), 1.31 from that at 243 cm⁻¹ (62% O and 36% Sn) and 1.24 from that at 146 cm⁻¹ (58% Sr, 30% Sn and 12% O). The lowest vibration that adds 0.1 or more is at 107 cm⁻¹ (82% Sr and 14% Sn), and adds 0.22. The polar vibrations' mean frequency, weighted by what each adds and taken over inverse squares, is 190 cm⁻¹.", "The lowest optical vibration's kinetic energy is 79% Sr and 21% O, and the highest one's 100% O.", "The structure's symmetry forbids piezoelectricity."]}, "run_times": {"this_property": ["r²SCAN DFPT Γ-point phonons, permittivity and Born charges with their ground state (20 atoms, 72 k-points, 288-point k-mesh for the field's response in a reduced basis): 5.2 min on 16 vCPUs (AMD EPYC)."]}}